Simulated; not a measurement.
{"formula": "ScCrN2", "space_group": "R-3m", "property": "Bader charges", "method": {"name": "r²SCAN, with Bader's analysis of the density", "program": "our DFT code", "known_error": "In our tests on over 100 crystals, our DFT code's and VASP's mean charges of an element differed by 0.01 e in the median, and by about 0.3 e at most, in perchlorates, where our DFT code's match a calculation with all the electrons."}, "notes": ["A Bader charge is not an oxidation state: in a salt it's usually smaller, and in an alloy it also counts how the atoms share the space.", "Our own script averages the atoms' charges, and gives any maximum of the density on a bond between two like atoms of a non-metal or metalloid to those atoms.", "The remaining notes are on the crystal's structure and ground state.", "r²SCAN can choose the wrong magnetic order, or give one to a crystal that really has none."], "caution": "The crystal's structure or ground state is in some doubt; see the notes after the results.", "values": {"mean_charges_e": {"Sc": 1.86, "Cr": 1.59, "N": -1.73}, "mean_basin_volumes_Å3": {"Sc": 8.2, "Cr": 8.1, "N": 11.8}}, "structure": {"cell": {"a": 3.064, "c": 14.709}, "sites": [["Sc", "3a", 0, 0, 0], ["Cr", "3b", 0, 0, 0.5], ["N", "6c", 0, 0, 0.2449]], "relaxed_in": "r²SCAN", "starting_structure": "a calculated one from the Alexandria database"}, "ground_state": {"method": "r²SCAN", "program": "our DFT code", "energy_above_hull_meV_per_atom": 0, "magnetic_order": "antiferromagnetic"}, "notes_on_the_results": {"notes": ["The remaining notes are on the crystal's structure and ground state.", "A non-collinear magnetic order, of which none was calculated, is likely to be lower.", "In its magnetic order, a distortion shifts atoms by up to 0.04 Å, which is averaged out in the structure that is given.", "Without a U, the gap in r²SCAN of a compound with moments on an open d shell can be several times too narrow."]}, "run_times": {"this_property": ["Our DFT code, r²SCAN single point with Bader charges (16 atoms, 400 k-points, spin-polarised): 26 s on 16 vCPUs (AMD EPYC)."]}}